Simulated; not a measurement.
{"formula": "Pr2Br5", "space_group": "P2_1/m", "property": "phonon spectrum", "method": {"name": "harmonic phonons by finite displacements in r²SCAN+rVV10", "program": "Our DFT code for the forces and phonopy 4.13 for the interpolation, with our own scripts for the force constants and sums", "known_error": "In our tests of r²SCAN on magnetic insulators, mostly with a U, the highest optical frequency at Γ, without any longitudinal shift, was typically 1% from the measured one and at worst 35% (17 crystals), and the entropy, which lacks the spins' part, up to 22% too low (4)."}, "notes": ["The force constants are from frozen waves at 8 distinct wavevectors, on a superlattice that is at least 8 Å across.", "The LO–TO splitting is from Born charges and ε∞ found by perturbation theory in our DFT code with PBEsol, on the crystal as relaxed in PBEsol, so the longitudinal modes and the highest frequency are less sure than the rest.", "The optical frequencies at Γ are without the shift of the longitudinal modes.", "On a superlattice under 10 Å across the displacements may be off by 5% or more, since it has few of the long waves on which they rest.", "The sums over the modes are given whether or not the crystal survives to each temperature, and leave out anharmonicity, thermal expansion and the spins' part.", "The sums also lack the part of the 4f electrons that are held in the core.", "An instability between the calculated wavevectors could be missed, as could a weak one to a uniform strain.", "The Debye temperature is that of a Debye spectrum with the same mean frequency, and can lie far from the usual one, which rests on the sound waves.", "The dispersion's lines are in the reciprocal axes of the conventional cell, and run from Γ up to the wave that doubles the primitive cell. A point with * is interpolated, which is least sure for the lowest branches, and can make a real mode imaginary. At ζ = 0 the longitudinal modes have their shift for that direction. On a superlattice under 10 Å across, a low mode with * can be off by half or more, as one was in our test of HfVGe.", "Wavevectors q are in the reciprocal axes of the conventional cell.", "Our tests of these vibrations against measurement had no crystal with a partly filled 4f shell in the core.", "The remaining notes are on the crystal's structure and ground state.", "Pr is calculated as trivalent, with its 4f electrons held in the core, so their moment and levels are left out. Its PAW file is pslibrary's, regenerated with an added f projector that was set by agreement with VASP.", "r²SCAN+rVV10 can choose the wrong magnetic order, or give one to a crystal that really has none."], "caution": "The crystal's structure or ground state is in some doubt; see the notes after the results.", "values": {"has_imaginary_modes": false, "highest_frequency_cm-1": 198, "optical_frequencies_at_gamma_cm-1": [33, 43, 45, 50, 53, 66, 67, 67, 74, 82, 87, 98, 99, 101, 107, 112, 112, 114, 115, 119, 121, 123, 126, 138, 142, 143, 144, 146, 147, 149, 150, 153, 154, 159, 160, 166, 176, 178, 182], "highest_longitudinal_frequency_at_gamma_cm-1": 188, "frequencies_at_zone_boundary_cm-1": {"q = (0, 0, 1/2)": [20, 22, 23, 27, 38, 40, 47, 56, 59, 63, 69, 76, 85, 90, 98, 99, 106, 106, 107, 113, 117, 117, 117, 119, 126, 131, 138, 139, 141, 144, 147, 148, 150, 151, 153, 157, 162, 165, 173, 174, 184, 187], "q = (1/2, 0, 1/2)": [25, 29, 32, 40, 40, 46, 51, 59, 61, 69, 71, 72, 82, 91, 94, 96, 96, 107, 115, 116, 116, 116, 119, 119, 122, 125, 132, 137, 138, 142, 143, 147, 148, 150, 151, 154, 154, 166, 170, 180, 185, 198], "q = (1/2, 0, 0)": [32, 33, 37, 38, 44, 45, 50, 53, 57, 59, 69, 74, 86, 94, 95, 97, 103, 107, 107, 114, 115, 118, 118, 118, 125, 125, 130, 131, 138, 142, 147, 149, 149, 150, 152, 154, 160, 164, 168, 177, 189, 195], "q = (1/2, 1/2, 0)": [42, 42, 56, 56, 62, 62, 69, 69, 78, 78, 87, 87, 97, 97, 99, 99, 105, 105, 115, 115, 116, 116, 123, 123, 127, 127, 129, 129, 133, 133, 140, 140, 145, 145, 150, 150, 154, 154, 162, 162, 179, 179], "q = (1/2, 1/2, 1/2)": [43, 43, 57, 57, 62, 62, 69, 69, 82, 82, 83, 83, 96, 96, 100, 100, 103, 103, 115, 115, 121, 121, 123, 123, 125, 125, 129, 129, 131, 131, 139, 139, 146, 146, 150, 150, 154, 154, 162, 162, 179, 179], "q = (0, 1/2, 1/2)": [44, 44, 60, 60, 64, 64, 73, 73, 76, 76, 90, 90, 97, 97, 104, 104, 106, 106, 112, 112, 113, 113, 121, 121, 126, 126, 128, 128, 130, 130, 137, 137, 142, 142, 149, 149, 160, 160, 164, 164, 180, 180], "q = (0, 1/2, 0)": [44, 44, 57, 57, 65, 65, 73, 73, 78, 78, 90, 90, 96, 96, 103, 103, 106, 106, 112, 112, 116, 116, 121, 121, 123, 123, 129, 129, 130, 130, 136, 136, 142, 142, 150, 150, 161, 161, 163, 163, 180, 180]}, "dispersion_cm-1": {"(ζ, 0, 0)": {"ζ = 0": [0, 0, 0, 33, 43, 48, 50, 53, 66, 67, 68, 74, 82, 87, 98, 99, 102, 107, 112, 112, 114, 115, 119, 121, 124, 126, 138, 142, 144, 144, 146, 147, 150, 152, 154, 155, 159, 162, 166, 178, 182, 183], "ζ = 1/4*": [19, 20, 28, 39, 44, 46, 49, 54, 59, 63, 70, 73, 85, 91, 97, 98, 101, 107, 110, 114, 115, 116, 119, 119, 123, 127, 136, 138, 138, 142, 147, 148, 150, 151, 152, 154, 160, 164, 167, 177, 185, 191], "ζ = 1/2": [32, 33, 37, 38, 44, 45, 50, 53, 57, 59, 69, 74, 86, 94, 95, 97, 103, 107, 107, 114, 115, 118, 118, 118, 125, 125, 130, 131, 138, 142, 147, 149, 149, 150, 152, 154, 160, 164, 168, 177, 189, 195]}, "(0, ζ, 0)": {"ζ = 0": [0, 0, 0, 33, 43, 45, 50, 53, 66, 67, 67, 74, 82, 87, 98, 99, 101, 107, 112, 112, 114, 115, 119, 121, 123, 126, 142, 143, 143, 144, 146, 149, 150, 153, 154, 159, 160, 166, 170, 176, 179, 182], "ζ = 1/4*": [33, 41, 44, 49, 51, 58, 61, 65, 71, 74, 78, 82, 89, 89, 99, 102, 103, 104, 108, 112, 114, 117, 121, 122, 127, 128, 134, 137, 139, 140, 142, 144, 145, 150, 153, 156, 157, 162, 166, 170, 176, 178], "ζ = 1/2": [44, 44, 57, 57, 65, 65, 73, 73, 78, 78, 90, 90, 96, 96, 103, 103, 106, 106, 112, 112, 116, 116, 121, 121, 123, 123, 129, 129, 130, 130, 136, 136, 142, 142, 150, 150, 161, 161, 163, 163, 180, 180]}, "(0, 0, ζ)": {"ζ = 0": [0, 0, 0, 33, 43, 46, 50, 53, 66, 67, 69, 74, 82, 87, 98, 99, 104, 107, 112, 113, 114, 115, 119, 121, 123, 126, 138, 142, 144, 146, 146, 147, 150, 150, 154, 159, 159, 166, 168, 178, 182, 184], "ζ = 1/4*": [11, 13, 20, 30, 36, 46, 52, 55, 60, 65, 69, 75, 84, 88, 98, 99, 104, 107, 109, 113, 116, 116, 119, 120, 124, 129, 138, 142, 142, 145, 147, 147, 150, 150, 153, 158, 160, 166, 170, 177, 183, 186], "ζ = 1/2": [20, 22, 23, 27, 38, 40, 47, 56, 59, 63, 69, 76, 85, 90, 98, 99, 106, 106, 107, 113, 117, 117, 117, 119, 126, 131, 138, 139, 141, 144, 147, 148, 150, 151, 153, 157, 162, 165, 173, 174, 184, 187]}}, "density_of_states": {"bin_width_cm-1": 10, "percent_of_modes": [0, 0, 1, 3, 4, 5, 6, 5, 5, 5, 8, 10, 8, 8, 10, 8, 5, 4, 2, 0]}, "mean_frequency_cm-1": 111, "mean_frequency_by_element_cm-1": {"Pr": 109, "Br": 112}, "debye_temperature_of_the_mean_frequency_K": 214, "widest_gap_cm-1": 0, "zero_point_energy_meV_per_atom": 20.7, "vibrational_free_energy_meV_per_atom": {"50 K": 20, "100 K": 13, "200 K": -14, "298 K": -54, "600 K": -218, "1000 K": -496}, "vibrational_entropy_J_per_K_mol_atoms": {"50 K": 6.9, "100 K": 18.1, "200 K": 33.4, "298 K": 43.0, "600 K": 60.2, "1000 K": 72.8}, "isochoric_heat_capacity_J_per_K_mol_atoms": {"50 K": 11.9, "100 K": 19.9, "200 K": 23.5, "298 K": 24.3, "600 K": 24.8, "1000 K": 24.9}, "isochoric_specific_heat_at_298_K_J_per_g_K": 0.249, "mean_on_site_force_constant_N_per_m": {"Pr": 119, "Br": 66}, "rms_displacement_along_one_axis_at_298_K_Å": {"Pr": 0.108, "Br": 0.118}, "rms_displacement_along_one_axis_at_0_K_Å": {"Pr": 0.038, "Br": 0.047}, "rms_displacement_by_axis_at_298_K_Å": {"Pr": {"a": 0.119, "b": 0.094, "c": 0.108}, "Br": {"a": 0.118, "b": 0.118, "c": 0.118}}}, "structure": {"cell": {"a": 7.809, "b": 4.186, "c": 13.334, "beta": 91.17}, "sites": [["Pr", "2e", 0.0754, 0.25, 0.3404], ["Pr", "2e", 0.576, 0.25, 0.8387], ["Br", "2e", 0.149, 0.25, 0.1187], ["Br", "2e", 0.1711, 0.25, 0.7291], ["Br", "2e", 0.4568, 0.25, 0.3236], ["Br", "2e", 0.6509, 0.25, 0.0695], ["Br", "2e", 0.8072, 0.25, 0.51]], "relaxed_in": "r²SCAN+rVV10", "starting_structure": "a calculated one from the Materials Project"}, "ground_state": {"method": "r²SCAN+rVV10", "program": "our DFT code", "energy_above_hull_meV_per_atom": 0, "magnetic_order_without_4f_moments": "antiferromagnetic", "kind_of_order_is_decided_in_this_method": false}, "notes_on_the_results": {"notes": ["The zone's boundary is listed only where a wave doubles the cell. The softest mode there has 59% of its kinetic energy on Br and 41% on Pr, and moves the atoms mostly along a.", "The spectrum has no gap wider than 6 cm⁻¹.", "The forces are those of its calculated antiferromagnetic order at 0 K.", "The remaining notes are on the crystal's structure and ground state.", "The magnetic order is undecided, since the lowest states are too close to rank with confidence.", "The gap depends on the order: in r²SCAN+rVV10 and on the same k-points, another state, with a net moment of 1.0 μB per formula unit, has a gap that is 0.24 eV narrower.", "Where a spin is spread over several atoms, as here, the gap in r²SCAN+rVV10 was typically about half of HSE06's in our tests."]}, "run_times": {"this_property": ["Our DFT code, r²SCAN+rVV10 single point, 120 runs (spin-polarised): from 50 s (28 atoms, 64 k-points) to 7.1 min (56 atoms, 32 k-points) on 16 vCPUs, summing to 5.3 h.", "Our DFT code, PBEsol single point, 3 runs (28 atoms, spin-polarised): from 20 s (18 k-points) to 67 s (96 k-points) on 16 vCPUs (AMD EPYC), summing to 1.9 min.", "Our DFT code, PBEsol relaxation (28 atoms, 32 k-points, spin-polarised, 6 steps): 2.5 min on 16 vCPUs (AMD EPYC).", "Our DFT code, PBEsol single point with band energies, 2 runs (28 atoms, 48 k-points, spin-polarised): 62 s (bands at 33 k-points) and 70 s (bands at 64 k-points) on 16 vCPUs (AMD EPYC).", "Our DFT code, PBEsol DFPT permittivity and Born charges with their ground state (28 atoms, 48 k-points, 768-point k-mesh for the field's response in a reduced basis, spin-polarised): 17 min on 32 vCPUs (Intel Xeon).", "phonopy, phonon spectrum and thermal properties from given force constants (14 atoms): 3 s on 4 vCPUs (AMD EPYC).", "phonopy, phonon density of states from given force constants (14 atoms): 2 s on 4 vCPUs (AMD EPYC).", "phonopy, phonon dispersion from given force constants (14 atoms): 2 s on 4 vCPUs (AMD EPYC).", "Together these used 95 vCPU-hours."]}}